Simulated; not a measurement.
{"formula": "Ba2NdRuO6", "space_group": "Fm-3m", "property": "lattice thermal conductivity", "of": {"temperature_K": 300}, "method": {"name": "harmonic phonons by finite displacements in r²SCAN", "program": "Our DFT code for the forces and phonopy 4.13 for the interpolation, with our own scripts for the force constants and sums", "known_error": "In our tests of r²SCAN, 11 of 136 crystals with a measured structure had an imaginary mode, and in 7 crystals whose lowest mode was at 20i to 73i cm⁻¹, VASP's lay within 9 cm⁻¹ of it."}, "notes": ["Its magnetic state has less symmetry than its space group, as has any distortion that comes with it, which can split modes, and where it makes two kinds of one named point, the softer is listed.", "Our tests of these vibrations against measurement had no crystal with a partly filled 4f shell in the core.", "The remaining notes are on the crystal's structure and ground state.", "Nd is calculated as trivalent, with its 4f electrons held in the core, so their moment and levels are left out. Its PAW file is pslibrary's, regenerated with an added f projector that was set by agreement with VASP.", "r²SCAN can choose the wrong magnetic order, or give one to a crystal that really has none."], "caution": "Some of these results are doubtful; see the notes after them.", "values": {"conductivity_W_per_m_K": null}, "structure": {"cell": {"a": 8.516}, "sites": [["Ba", "8c", 0.25, 0.25, 0.25], ["Nd", "4a", 0, 0, 0], ["Ru", "4b", 0.5, 0.5, 0.5], ["O", "24e", 0.2708, 0, 0]], "relaxed_in": "r²SCAN", "starting_structure": "a calculated one from the Materials Project"}, "ground_state": {"method": "r²SCAN", "program": "our DFT code", "energy_above_hull_meV_per_atom": 0, "magnetic_order_without_4f_moments": "antiferromagnetic"}, "notes_on_the_results": {"notes": ["No conductivity was calculated, since the Boltzmann equation needs every phonon to be real.", "There are imaginary modes at 3 of the 4 wavevectors that were calculated. The lowest calculated mode is 79i cm⁻¹ at Γ. It has 100% of its kinetic energy on O. O moves furthest. So the crystal would distort at 0 K, unless zero-point motion prevents it. Heat can make such a structure stable, which harmonic phonons can't show.", "The remaining notes are on the crystal's structure and ground state.", "Without a U, the gap in r²SCAN of a compound with moments on an open d shell can be several times too narrow.", "The ground state leaves out spin–orbit coupling, which is strong on Ru, and can change or remove the moments, and with them the order and any gap."]}, "run_times": {"this_property": ["Our DFT code, r²SCAN single point, 30 runs (spin-polarised): from 37 s (20 atoms, 256 k-points) to 7.2 min (40 atoms, 128 k-points) on 16 vCPUs, summing to 94 min.", "Our DFT code, PBEsol+U single point, 2 runs (20 atoms, spin-polarised): 18 s (150 k-points) and 30 s (36 k-points) on 4 vCPUs.", "Our DFT code, PBEsol+U relaxation (20 atoms, 36 k-points, spin-polarised, 5 steps): 48 s on 4 vCPUs (AMD EPYC).", "Our DFT code, PBEsol+U single point with band energies, 3 runs (20 atoms, 150 k-points, spin-polarised): from 14 s (bands at 32 k-points) to 26 s (bands at 66 k-points) on 16 vCPUs (Intel Xeon), summing to 56 s.", "Our DFT code, PBEsol+U DFPT permittivity and Born charges with their ground state (20 atoms, 72 k-points, 144-point k-mesh for the field's response in a reduced basis, spin-polarised): 5.7 min on 16 vCPUs (Intel Xeon).", "phonopy, phonon spectrum and thermal properties from given force constants (10 atoms): 3 s on 4 vCPUs (AMD EPYC).", "phonopy, phonon density of states from given force constants (10 atoms): 2 s on 4 vCPUs (AMD EPYC).", "Together these used 27 vCPU-hours."]}}